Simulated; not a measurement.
{"formula": "CaLaIrCu", "space_group": "Amm2", "property": "relaxed structure and formation energy", "method": {"name": "r²SCAN", "program": "our DFT code", "known_error": "On alloys and other crystals with few anions or none in our tests, it missed measured formation enthalpies by 0.05 eV per atom and volumes by 1.5% on average. Its competing phases and elements may have used any of our builds. Put on one zero, their energies agreed within 0.13 meV per atom in nine of ten, but about one magnetic run in fifty ended in another state."}, "notes": ["A learned potential took the relaxation's first steps, and DFT finished it. No distortion of lower symmetry was looked for, except any that an order of spins or orbitals brings, so the crystal may be unstable against one.", "The values with spin–orbit coupling rest on a further run, with no atom moved. All the others leave it out. In our tests on six compounds, our DFT code and VASP differed by 0.01 eV per atom on average in the coupling's effect on the formation energy.", "The hull is built from a list of measured and predicted phases of these elements, in the same method. Most of those were relaxed by a learned potential and then loosely by DFT, which in a few left the potential's cell as it was.", "In our tests the cohesive energies of 22 transition metals missed by 0.4 eV per atom on average, and a compound carries its elements' errors in proportion.", "The states at the Fermi level are averaged over about 0.1 eV.", "The formation energy is relative to fcc Ca, double hcp La, fcc Ir and fcc Cu."], "structure": {"cell": {"a": 4.623, "b": 4.145, "c": 9.944}, "sites": [["Ca", "2a", 0, 0, 0], ["La", "2b", 0.5, 0, 0.2843], ["Ir", "2b", 0.5, 0, 0.5861], ["Cu", "2a", 0, 0, 0.6976]], "relaxed_in": "r²SCAN", "before_relaxation": {"source": "a calculated one from the Alexandria database", "space_group": "Amm2", "cell": {"a": 4.606, "b": 4.113, "c": 10.179}, "sites": [["Ca", "2a", 0, 0, 0], ["La", "2b", 0.5, 0, 0.2818], ["Ir", "2b", 0.5, 0, 0.5819], ["Cu", "2a", 0, 0, 0.7016]]}}, "values": {"formation_energy_eV_per_atom": -0.4, "energy_above_hull_meV_per_atom": 54, "cohesive_energy_eV_per_atom": 4.66, "band_gap_eV": 0.0, "states_at_fermi_level_per_eV_per_atom": 0.55, "unenhanced_sommerfeld_coefficient_mJ_per_K2_per_mol_of_atoms": 1.29, "density_g_per_cm3": 7.58, "volume_Å3_per_atom": 23.82, "magnetic_order": "none", "formation_energy_with_spin_orbit_eV_per_atom": -0.382, "band_gap_with_spin_orbit_eV": 0.0, "states_at_fermi_level_with_spin_orbit_per_eV_per_atom": 0.55, "dimensions_of_bonding": 3, "is_polar": true, "nearest_neighbours_Å": {"Ir–Cu": 2.56, "Ca–Cu": 2.86, "La–Ir": 2.86}, "neighbours": {"Ca": "3 Cu (2 at 2.86 and 1 at 3.01 Å) and 4 Ir at 3.22 Å", "La": "3 Ir (2 at 2.86 and 1 at 3.00 Å) and 4 Cu at 3.22 Å", "Ir": "2 Cu at 2.56 Å (129° apart), 3 La (2 at 2.86 and 1 at 3.00 Å) and 4 Ca at 3.22 Å", "Cu": "2 Ir at 2.56 Å (129° apart), 3 Ca (2 at 2.86 and 1 at 3.01 Å) and 4 La at 3.22 Å"}, "shortest_distances_of_other_pairs_Å": {"Ca–La": 3.65}, "lowest_mixture_of_other_formulas": [{"formula": "CaCu", "space_group": "P2_1/m", "share_of_atoms": 0.5, "formation_energy_eV_per_atom": -0.108, "structure_is_from": "the Materials Project"}, {"formula": "LaIr", "space_group": "P6_3/mmc", "share_of_atoms": 0.5, "formation_energy_eV_per_atom": -0.8, "structure_is_from": "Alexandria"}], "energy_above_that_mixture_meV_per_atom": 54}, "notes_on_the_results": {"notes": ["Another structure of this formula, one from OQMD in space group Amm2 too but with its atoms arranged differently, lies 50 meV per atom below the crystal. That structure has a formation energy of −0.450 eV per atom and 23.5 Å³ per atom, and is listed with 4 atoms in its primitive cell. On its own mesh of k-points, that structure's gap is zero in r²SCAN.", "No lower state came from starting with parallel spins."]}, "run_times": {"relaxation_and_ground_state": ["The learned potential PET-MAD, first guess at the structure, which DFT may not use (4 atoms): 7 s on 4 vCPUs (AMD EPYC).", "Our DFT code, r²SCAN single point, 4 runs (4 atoms): from 9 s (320 k-points, light settings) to 19 s (320 k-points, spin-polarised, light settings) on 4 vCPUs (Intel Xeon), summing to 53 s.", "Our DFT code, r²SCAN relaxation (4 atoms, 420 k-points, 6 steps): 20 s on 4 vCPUs (Intel Xeon).", "Our DFT code, r²SCAN relaxation (4 atoms, 2,352 k-points, 5 steps): 23 s on 16 vCPUs (Intel Xeon).", "Our DFT code, r²SCAN single point with band energies (4 atoms, 480 k-points, bands at 374 k-points): 20 s on 4 vCPUs (Intel Xeon).", "Our DFT code, r²SCAN single point with density of states (4 atoms, 1,944 k-points): 20 s on 16 vCPUs (Intel Xeon).", "Our DFT code, r²SCAN+SOC single point with density of states (4 atoms, 1,944 k-points): 60 s on 16 vCPUs (Intel Xeon).", "Together these used 34 vCPU-minutes."]}}